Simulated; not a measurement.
{"formula": "La3B2N3", "space_group": "P2/m", "property": "Bader charges", "method": {"name": "r²SCAN, with Bader's analysis of the density", "program": "our DFT code", "known_error": "In our tests on over 100 crystals, our DFT code's and VASP's mean charges of an element differed by 0.01 e in the median, and by about 0.3 e at most, in perchlorates, where our DFT code's match a calculation with all the electrons."}, "notes": ["Sites are numbered by element in the order of the structure's list, and are given only where an element's atoms differ by 0.05 e or more.", "A Bader charge is not an oxidation state: in a salt it's usually smaller, and in an alloy it also counts how the atoms share the space.", "Our own script averages the atoms' charges, and gives any maximum of the density on a bond between two like atoms of a non-metal or metalloid to those atoms.", "Electrons between the atoms, as in an electride, count as an atom's unless the density has a maximum there."], "structure": {"cell": {"a": 3.714, "b": 3.816, "c": 9.043, "beta": 99.44}, "sites": [["La", "1a", 0, 0, 0], ["La", "2n", 0.3864, 0.5, 0.7013], ["B", "2m", 0.1414, 0, 0.4386], ["N", "1e", 0.5, 0.5, 0], ["N", "2m", 0.1081, 0, 0.2802]], "relaxed_in": "r²SCAN", "starting_structure": "a calculated one, made by putting other elements into a structure from the Materials Project or the Crystallography Open Database and relaxing it with the learned potential PET-OMat"}, "values": {"mean_charges_e": {"La": 1.74, "B": 0.39, "N": -2.0}, "charges_of_unlike_sites_e": {"La1": 1.8, "La2": 1.71, "N1": -1.8, "N2": -2.1}, "mean_basin_volumes_Å3": {"La": 19.9, "B": 9.6, "N": 15.8}}, "ground_state": {"method": "r²SCAN", "program": "our DFT code", "energy_above_hull_meV_per_atom": 30, "magnetic_order": "none"}, "run_times": {"this_property": ["Our DFT code, r²SCAN single point with Bader charges (8 atoms, 728 k-points): 12 s on 16 vCPUs (AMD EPYC)."]}}